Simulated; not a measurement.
{"formula": "Mg2CrRh9", "space_group": "P4/mmm", "property": "magnetic ground state among collinear orders", "method": {"name": "r²SCAN", "program": "dft", "known_error": "On metals of V to Ni other than oxides and halides in our tests, it told rightly whether a magnet has a net moment or is an antiferromagnet in 82 of 96, made strong magnets' net moments 14% too large on average, and gave moments to 13 of 22 that have no magnetic order. Its competing phases and elements may have used any of our builds. Put on one zero, their energies agreed within 0.13 meV per atom in nine of ten, but about one magnetic run in fifty ended in another state."}, "notes": ["The moments are spins alone, and a site's is that within a sphere whose radius is about 0.4 of its atom's shortest bond.", "r²SCAN puts the magnetic metals Cr, Fe and Co too low in energy beside many of their compounds, so one that has been made can seem unstable, most of all where that element is among its competing phases.", "Plain r²SCAN's moments in the antiferromagnetic metals that we tested were about right where the measured ones are large, but 1 to 2 μB too high where those are about 2 μB or less. Plain r²SCAN also gives moments, small or large, to many metals that have no magnetic order."], "caution": "Some of these results are doubtful; see the notes after them.", "values": {"magnetic_order": "antiferromagnetic", "kind_of_order_is_decided_in_this_method": true, "net_moment_μB_per_formula_unit": 0.0, "site_moments_μB": {"Cr": [2.59, -2.59]}, "list_of_orders": [{"order": "the ground state's order (spins opposed in all of the Cr–Cr pairs at 3.81 Å and none at 11.56 Å)", "energy_meV_per_magnetic_atom": -41}, {"order": "spins opposed in all of the Cr–Cr pairs at 3.81 Å and all at 11.56 Å", "energy_meV_per_magnetic_atom": -18.3}, {"order": "spins opposed in none of the Cr–Cr pairs at 3.81 Å and all at 11.56 Å", "energy_meV_per_magnetic_atom": -1.6}, {"order": "parallel spins", "energy_meV_per_magnetic_atom": 0}]}, "structure": {"cell": {"a": 3.813, "c": 11.533}, "sites": [["Mg", "2g", 0, 0, 0.3324], ["Cr", "1a", 0, 0, 0], ["Rh", "1c", 0.5, 0.5, 0], ["Rh", "2e", 0, 0.5, 0.5], ["Rh", "2h", 0.5, 0.5, 0.3299], ["Rh", "4i", 0, 0.5, 0.1602]], "relaxed_in": "r²SCAN", "starting_structure": "a calculated one from the Alexandria database"}, "ground_state": {"method": "r²SCAN", "program": "dft", "energy_above_hull_meV_per_atom": 42}, "notes_on_the_results": {"notes": ["By their coarse meshes of k-points, the list's energies can be several meV off.", "Spins are opposed in all of the Cr–Cr pairs at 3.81 Å and in none at 5.39 Å. The spins form alternating (110) layers, 2.7 Å apart.", "This is the lowest state found from seven collinear starts. The list's distances and energies, per Cr, are from rougher runs with fewer k-points, on the structure relaxed from parallel spins. With the two compared states relaxed and with the full k-points, this state lies 17.2 meV per Cr below parallel spins. The list leaves out further states, from +124 up."]}}